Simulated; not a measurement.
{"formula": "Y4Rh2CuGa", "space_group": "P4/mmm", "property": "electric field gradients and quadrupole couplings", "method": {"name": "r²SCAN", "program": "dft", "known_error": "In our tests on 74 crystals, 83 quadrupole couplings of various elements lay typically 10% from the measured ones, and within 25% four times in five, though small ones can be far off."}, "notes": ["The gradients are for atoms at rest. Vzz is the tensor's principal value of largest size. A coupling is the size of eQVzz/h, for the isotope's tabulated quadrupole moment Q (Stone, IAEA, INDC(NDS)-0833, 2021). A site's number counts its element's sites in the structure's order."], "caution": "Some of these results are doubtful; see the notes after them.", "structure": {"cell": {"a": 4.895, "c": 6.97}, "sites": [["Y", "4i", 0, 0.5, 0.2548], ["Rh", "1a", 0, 0, 0], ["Rh", "1d", 0.5, 0.5, 0.5], ["Cu", "1b", 0, 0, 0.5], ["Ga", "1c", 0.5, 0.5, 0]], "relaxed_in": "r²SCAN", "starting_structure": "a calculated one from the Open Quantum Materials Database"}, "values": {"sites": {"Y": {"Vzz_1e21_V_per_m2": -0.28, "asymmetry": 1.0}, "Rh1": {"Vzz_1e21_V_per_m2": null}, "Rh2": {"Vzz_1e21_V_per_m2": -1.06, "asymmetry": 0.0}, "Cu": {"Vzz_1e21_V_per_m2": 0.11, "asymmetry": 0.0, "Vzz_axis": "along c", "isotope": "63Cu", "quadrupole_coupling_size_MHz": 0.575, "highest_NQR_line_MHz": 0.287}, "Ga": {"Vzz_1e21_V_per_m2": -1.35, "asymmetry": 0.0, "isotope": "69Ga", "quadrupole_coupling_size_MHz": 5.57, "highest_NQR_line_MHz": 2.79}}}, "ground_state": {"method": "r²SCAN", "program": "dft", "energy_above_hull_meV_per_atom": 68, "magnetic_order": "none"}, "notes_on_the_results": {"notes": ["In 10²¹ V/m², Vzz comes out as +1.32 (asymmetry 0.00) at Rh1. That isn't given as a value, since it changes much with the k-points.", "At Cu, a coarser mesh of k-points changes the gradient by 22%.", "By Löwdin's projections, Cu's d orbitals hold 9.71 electrons, and dxy + dx²−y² − (dxz + dyz)/2 − dz² is 0.00, with z along the axis of Vzz. These counts move charge from anions to cations, so they compare only between sites with like neighbours, and to about 0.03 electron. A positive imbalance makes Vzz more positive, but uneven p orbitals, which aren't counted, often outweigh it.", "At Y, Rh2 and Ga, a coarser mesh of k-points may change the gradient by up to a quarter, or by 0.04 × 10²¹ V/m² where it is small.", "Where the asymmetry is near 1, Vzz's sign and axis say little."]}, "run_times": {"this_property": ["r²SCAN single point with electric field gradients (8 atoms, 2,304 k-points): 19 s on 16 vCPUs (AMD EPYC).", "r²SCAN single point with electric field gradients (8 atoms, 1,134 k-points): 38 s on 4 vCPUs (AMD EPYC).", "r²SCAN single point (8 atoms, 490 k-points): 27 s on 4 vCPUs (AMD EPYC).", "Together these used 9.4 vCPU-minutes."]}}